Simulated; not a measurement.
{"formula": "YMg11Ni", "space_group": "C2/m", "property": "plasma frequency and Fermi velocity", "method": {"name": "r²SCAN", "program": "The DFT code and BoltzTraP2 26.3.1", "known_error": "In our tests on 28 metals, its plasma frequencies missed the measured ones by 13% in the median and were mostly too high, most of all in the magnets Fe and FeSn, at 1.7 and 2.6 times the measured."}, "notes": ["BoltzTraP2 interpolated the bands from 4599 irreducible k-points. The sums over the Fermi surface are at 300 K, without spin–orbit coupling. The plasma frequency is Drude's, unscreened. All electrons are taken to have one mean free path λ, which isn't calculated. Correlations that make electrons heavier are left out."], "values": {"plasma_frequency_eV": 4.38, "rms_fermi_velocity_1e5_m_per_s": 5.54, "resistivity_times_mean_free_path_1e-16_ohm_m2": 15.5, "lowest_plasma_frequency_eV": 4.26, "highest_plasma_frequency_eV": 4.58, "resistivity_times_mean_free_path_along_best_axis_1e-16_ohm_m2": 15.0, "resistivity_times_mean_free_path_along_worst_axis_1e-16_ohm_m2": 16.2}, "structure": {"cell": {"a": 5.662, "b": 14.233, "c": 7.548, "beta": 110.91}, "sites": [["Y", "2a", 0, 0, 0], ["Mg", "2c", 0, 0, 0.5], ["Mg", "4e", 0.25, 0.25, 0], ["Mg", "8j", 0.094, 0.3986, 0.2203], ["Mg", "8j", 0.1929, 0.167, 0.3607], ["Ni", "2d", 0, 0.5, 0.5]], "relaxed_in": "r²SCAN", "starting_structure": "a calculated one from the Alexandria database"}, "ground_state": {"method": "r²SCAN", "program": "dft", "energy_above_hull_meV_per_atom": 36, "magnetic_order": "none"}, "notes_on_the_results": {"notes": ["The plasma frequency is 4.58 eV at 9° from a, 4.29 at 9° from the normal to the ab plane and 4.26 along b, with a root mean square of 4.38. On their own k-mesh, these sums have 0.52 states per eV and atom at the Fermi level.", "The resistivity times λ is 15.0 × 10⁻¹⁶ Ω m² at 2° from the normal to the bc plane, 15.3 along b and 16.2 at 2° from c, with a harmonic mean of 15.5."]}, "run_times": {"this_property": ["r²SCAN single point with band energies, 11 runs (13 atoms, 192 k-points): from 12 s (bands at 97 k-points) to 51 s (bands at 1,533 k-points) on 16 vCPUs (AMD EPYC), summing to 5.5 min.", "BoltzTraP2, band interpolation and Boltzmann transport, 4 runs (13 atoms): from 4 s (7 bands, 97 irreducible k-points) to 15 s (8 bands, 1,646 irreducible k-points) on 4 vCPUs (AMD EPYC), summing to 31 s.", "BoltzTraP2, band interpolation and Boltzmann transport (13 atoms, 8 bands, 4,599 irreducible k-points): 92 s on 32 vCPUs (AMD EPYC).", "Together these used 2.3 vCPU-hours."]}}